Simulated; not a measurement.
{"formula": "Dy2Pt7In16", "space_group": "Cmmm", "property": "electric field gradients and quadrupole couplings", "method": {"name": "r²SCAN", "program": "our DFT code", "known_error": "These runs use's own PAW data, which differ from the ground state's."}, "notes": ["The gradients are for atoms at rest. Vzz is the tensor's principal value of largest size. A coupling is the size of eQVzz/h, for the isotope's tabulated quadrupole moment Q (Stone, IAEA, INDC(NDS)-0833, 2021). A site's number counts its element's sites in the structure's order.", "Spin–orbit coupling is left out, which can move the gradients at and beside Pt and In. In our tests it moved some heavy elements' by next to nothing, and Bi's in Bi₂Se₃ by over half.", "In our tests on five metals of lanthanides with 4f in the core, each relaxed in both codes, our DFT code's and VASP's gradients at atoms other than the lanthanide and Pt differed by up to a quarter, and small ones and their asymmetries by more.", "Any hyperfine field from the 4f moments of Dy is left out.", "The remaining notes are on the crystal's structure and ground state.", "Dy is calculated as trivalent, with its 4f electrons held in the core, so their moment and levels are left out. Its PAW file is pslibrary's, regenerated with an added f projector that was set by agreement with VASP.", "The ground state's values with spin–orbit coupling are our DFT code's without it, plus the changes that VASP finds in r²SCAN, since our DFT code can't add it with our PAW files that hold 4f electrons in the core."], "caution": "Some of these results are doubtful; see the notes after them.", "structure": {"cell": {"a": 12.195, "b": 20.173, "c": 4.41}, "sites": [["Dy", "4g", 0.33, 0, 0], ["Pt", "2a", 0, 0, 0], ["Pt", "4i", 0, 0.2245, 0], ["Pt", "8q", 0.2242, 0.3916, 0.5], ["In", "4h", 0.1322, 0, 0.5], ["In", "4j", 0, 0.4273, 0.5], ["In", "8p", 0.1237, 0.3376, 0], ["In", "8p", 0.13, 0.1129, 0], ["In", "8q", 0.1357, 0.2226, 0.5]], "relaxed_in": "r²SCAN", "starting_structure": "a measured one from the Crystallography Open Database"}, "values": {"sites": {"Dy": {"Vzz_1e21_V_per_m2": null}, "Pt1": {"Vzz_1e21_V_per_m2": -7.79, "asymmetry": 0.28, "Vzz_axis": "along c"}, "Pt2": {"Vzz_1e21_V_per_m2": 4.82, "asymmetry": 0.4, "Vzz_axis": "along c"}, "Pt3": {"Vzz_1e21_V_per_m2": 5.39, "asymmetry": 0.05, "Vzz_axis": "at 64° to its shortest bond (to In)"}, "In1": {"Vzz_1e21_V_per_m2": 7.41, "asymmetry": 0.31, "isotope": "115In", "quadrupole_coupling_size_MHz": 138, "highest_NQR_line_MHz": 22.9}, "In2": {"Vzz_1e21_V_per_m2": -10.6, "asymmetry": 0.17, "isotope": "115In", "quadrupole_coupling_size_MHz": 198, "highest_NQR_line_MHz": 33.0}, "In3": {"Vzz_1e21_V_per_m2": 18.2, "asymmetry": 0.56, "isotope": "115In", "quadrupole_coupling_size_MHz": 339, "highest_NQR_line_MHz": 55.1}, "In4": {"Vzz_1e21_V_per_m2": -6.49, "asymmetry": 0.23, "isotope": "115In", "quadrupole_coupling_size_MHz": 121, "highest_NQR_line_MHz": 20.1}, "In5": {"Vzz_1e21_V_per_m2": 11.3, "asymmetry": 0.07, "isotope": "115In", "quadrupole_coupling_size_MHz": 212, "highest_NQR_line_MHz": 35.2}}}, "ground_state": {"method": "r²SCAN", "program": "our DFT code", "energy_above_hull_meV_per_atom": 8, "magnetic_order_without_4f_moments": "none"}, "notes_on_the_results": {"notes": ["In 10²¹ V/m², Vzz comes out as +12.9 (asymmetry 0.20) at Dy. That isn't given as a value, since the 4f electrons are frozen as a round shell, which leaves out their own gradient.", "At Pt1, a coarser mesh of k-points changes the gradient by 17%.", "At Pt3, a coarser mesh of k-points changes the gradient by 11%.", "By Löwdin's projections in our DFT code, Pt1's d orbitals hold 9.11 electrons, and dxy + dx²−y² − (dxz + dyz)/2 − dz² is 0.00, with z along the axis of Vzz; Pt2's d orbitals hold 9.08 electrons, and dxy + dx²−y² − (dxz + dyz)/2 − dz² is −0.05, with z along the axis of Vzz; Pt3's d orbitals hold 9.07 electrons, and dxy + dx²−y² − (dxz + dyz)/2 − dz² is −0.05, with z along the axis of Vzz. These counts move charge from anions to cations, so they compare only between sites with like neighbours, and to about 0.03 electron. A positive imbalance makes Vzz more positive, but uneven p orbitals, which aren't counted, often outweigh it.", "The gradient at Pt1, Pt2 and Pt3 is what is left of large parts that cancel.", "At In1, In2, In3, In4 and In5, a coarser mesh of k-points may change the gradient by up to a quarter, or by 0.04 × 10²¹ V/m² where it is small.", "We haven't compared a gradient at Pt1, Pt2 and Pt3 with measurement, so the known error doesn't cover it."]}, "run_times": {"this_property": ["Our DFT code, r²SCAN single point with electric field gradients (25 atoms, 180 k-points): 44 s on 4 vCPUs (AMD EPYC).", "Our DFT code, r²SCAN single point with electric field gradients on a coarser k-mesh as a check (25 atoms, 120 k-points): 2.2 min on 4 vCPUs (Intel Xeon).", "Our DFT code, r²SCAN single point (25 atoms, 180 k-points): 53 s on 16 vCPUs (AMD EPYC).", "Together these used 26 vCPU-minutes."]}}